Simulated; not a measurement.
{"series": "Hf0.5Zr0.5O2 with 1 Mg on cation sites, 1 anion vacancy and n uncompensated anion vacancies, in a cell of 32 formula units, stress-free", "what_changes": "the number n", "about": "These values are gathered from the members' own records, and the series may have further members that aren't given here. A pair of members is compared in the methods that have both. The methods disagree on it if two put it in opposite orders, each by more than any stated margin, and it's otherwise too close to tell if one is within that margin. Signs are counted likewise. A percentage is null where the mean size is within the margin. Agreement between methods doesn't show that they're right.", "quantities": [{"quantity": "the monoclinic (P2₁/c) phase's energy over the polar phase's, in meV per formula unit", "methods_and_checks": ["DFT, from structures that the learned potential PET-MAD proposed. Each semilocal functional has its own relaxations, and any other method is a single point on those of r²SCAN+rVV10. The nearest checks against measurements follow, for r²SCAN+rVV10. The tetragonal phase's energy over the monoclinic's at 0 K, against the heats of that change in hot HfO2 and ZrO2: 28% too high on 2 values (mark 30%); the change is 98% off. This missed our marks. Whether the dopants with which one lab found a high remanent polarisation (Y, La, Sr, Ba, Nd, Sm and Er) favour polar over monoclinic HfO2, at 6.25%, more than those with a low one (Al, Ga, In, Mg, Co and Ni): 42 of 42 pairs go the right way. This met our marks. The order within either group wasn't tested. Which way HfO2's phases move with more Y, Sr, Ba, Mg or Ce, against experiment: 5 of 6 go the right way. This met our marks. The wrong one is Mg's."], "members": [{"member": "n = 0 (Zr16Hf15MgO63)", "r²SCAN+rVV10": -38.1, "r²SCAN": -54.2, "PBEsol": -54.6, "LDA": -42.3, "HSE06": -65.4}, {"member": "n = 1 (Zr16Hf15MgO62)", "r²SCAN+rVV10": -30.9, "r²SCAN": -47.3, "PBEsol": -47.9, "LDA": -35.2, "HSE06": -58.6}, {"member": "n = 2 (Zr16Hf15MgO61)", "r²SCAN+rVV10": -23.0, "r²SCAN": -39.2, "PBEsol": -38.1, "LDA": -26.1, "HSE06": -49.3}], "agreement": {"margin": 2.0, "all methods": {"on_each_member's_sign": {"agree": 3, "disagree": 0}, "on_each_pair's_order": {"agree": 3, "disagree": 0}}, "r²SCAN against r²SCAN+rVV10": {"on_each_member's_sign": {"agree": 3, "disagree": 0}, "on_each_pair's_order": {"agree": 3, "disagree": 0}, "mean_difference": -16.2, "mean_absolute_difference_as_percent_of_the_mean_size": 52.9, "mean_absolute_difference_in_changes_between_members_as_percent_of_their_mean_size": 2.0}, "PBEsol against r²SCAN+rVV10": {"on_each_member's_sign": {"agree": 3, "disagree": 0}, "on_each_pair's_order": {"agree": 3, "disagree": 0}, "mean_difference": -16.2, "mean_absolute_difference_as_percent_of_the_mean_size": 52.8, "mean_absolute_difference_in_changes_between_members_as_percent_of_their_mean_size": 12.6}, "LDA against r²SCAN+rVV10": {"on_each_member's_sign": {"agree": 3, "disagree": 0}, "on_each_pair's_order": {"agree": 3, "disagree": 0}, "mean_difference": -3.87, "mean_absolute_difference_as_percent_of_the_mean_size": 12.6, "mean_absolute_difference_in_changes_between_members_as_percent_of_their_mean_size": 7.9}, "HSE06 against r²SCAN+rVV10": {"on_each_member's_sign": {"agree": 3, "disagree": 0}, "on_each_pair's_order": {"agree": 3, "disagree": 0}, "mean_difference": -27.1, "mean_absolute_difference_as_percent_of_the_mean_size": 88.4, "mean_absolute_difference_in_changes_between_members_as_percent_of_their_mean_size": 9.3}}}, {"quantity": "the tetragonal (P4₂/nmc) phase's energy over the polar phase's, in meV per formula unit", "methods_and_checks": ["DFT, from structures that the learned potential PET-MAD proposed. Each semilocal functional has its own relaxations, and any other method is a single point on those of r²SCAN+rVV10. The nearest checks against measurements follow, for r²SCAN+rVV10. The tetragonal phase's energy over the monoclinic's at 0 K, against the heats of that change in hot HfO2 and ZrO2: 28% too high on 2 values (mark 30%); the change is 98% off. This missed our marks. Whether the dopants with which one lab found a high remanent polarisation (Y, La, Sr, Ba, Nd, Sm and Er) favour polar over monoclinic HfO2, at 6.25%, more than those with a low one (Al, Ga, In, Mg, Co and Ni): 42 of 42 pairs go the right way. This met our marks. The order within either group wasn't tested. Which way HfO2's phases move with more Y, Sr, Ba, Mg or Ce, against experiment: 5 of 6 go the right way. This met our marks. The wrong one is Mg's."], "members": [{"member": "n = 0 (Zr16Hf15MgO63)", "r²SCAN+rVV10": 37.6, "r²SCAN": 41.2, "PBEsol": 35.4, "LDA": 22.6, "HSE06": 39.3}, {"member": "n = 1 (Zr16Hf15MgO62)", "note": "Its own record lists a doubt. In r²SCAN, the tetragonal phase relaxed to a structure nearer to the polar phase.", "r²SCAN+rVV10": 33.1, "PBEsol": 31.3, "LDA": 20.3, "HSE06": 33.9}, {"member": "n = 2 (Zr16Hf15MgO61)", "note": "Its own record lists a doubt. The cell that is listed as tetragonal is so only on average. It has distorted with the cell's own period, and only 41% of the Hf and Zr that could have eight bonds keep them. An undistorted tetragonal phase would lie higher.", "r²SCAN+rVV10": 27.0, "r²SCAN": 28.5, "PBEsol": 24.1, "LDA": 17.0, "HSE06": 28.0}], "agreement": {"margin": 2.0, "all methods": {"on_each_member's_sign": {"agree": 3, "disagree": 0}, "on_each_pair's_order": {"agree": 3, "disagree": 0}}, "PBEsol against r²SCAN+rVV10": {"on_each_member's_sign": {"agree": 3, "disagree": 0}, "on_each_pair's_order": {"agree": 3, "disagree": 0}, "mean_difference": -2.3, "mean_absolute_difference_as_percent_of_the_mean_size": 7.1, "mean_absolute_difference_in_changes_between_members_as_percent_of_their_mean_size": 10.4}, "LDA against r²SCAN+rVV10": {"on_each_member's_sign": {"agree": 3, "disagree": 0}, "on_each_pair's_order": {"agree": 3, "disagree": 0}, "mean_difference": -12.6, "mean_absolute_difference_as_percent_of_the_mean_size": 38.7, "mean_absolute_difference_in_changes_between_members_as_percent_of_their_mean_size": 47.2}, "HSE06 against r²SCAN+rVV10": {"on_each_member's_sign": {"agree": 3, "disagree": 0}, "on_each_pair's_order": {"agree": 3, "disagree": 0}, "mean_difference": 1.17, "mean_absolute_difference_as_percent_of_the_mean_size": 3.6, "mean_absolute_difference_in_changes_between_members_as_percent_of_their_mean_size": 8.5}, "r²SCAN against r²SCAN+rVV10": {"on_each_member's_sign": {"agree": 2, "disagree": 0}, "on_each_pair's_order": {"agree": 1, "disagree": 0}, "mean_difference": 2.55, "mean_absolute_difference_as_percent_of_the_mean_size": 7.9, "mean_absolute_difference_in_changes_between_members_as_percent_of_their_mean_size": 19.8}}}, {"quantity": "the polar phase's gap, in eV", "methods_and_checks": ["DFT, from structures that the learned potential PET-MAD proposed. Each semilocal functional has its own relaxations, and any other method is a single point on those of r²SCAN+rVV10. The gap counts a defect's level. The nearest checks against measurements follow. The HSE06 gap, against a film of Hf0.5Zr0.5O2: 6% too high on 1 value (mark 10%). This met our marks."], "members": [{"member": "n = 0 (Zr16Hf15MgO63)", "r²SCAN+rVV10": 4.1, "r²SCAN": 4.17, "PBEsol": 3.67, "LDA": 3.65, "HSE06": 5.25}, {"member": "n = 1 (Zr16Hf15MgO62)", "r²SCAN+rVV10": 1.75, "r²SCAN": 1.74, "PBEsol": 1.41, "LDA": 1.38, "HSE06": 2.4}, {"member": "n = 2 (Zr16Hf15MgO61)", "r²SCAN+rVV10": 1.72, "r²SCAN": 1.71, "PBEsol": 1.38, "LDA": 1.34, "HSE06": 2.37}], "agreement": {"margin": 0.03, "all methods": {"on_each_member's_sign": {"agree": 3, "disagree": 0}, "on_each_pair's_order": {"agree": 2, "disagree": 0, "too_close_to_tell": 1}}, "r²SCAN against r²SCAN+rVV10": {"on_each_member's_sign": {"agree": 3, "disagree": 0}, "on_each_pair's_order": {"agree": 2, "disagree": 0, "too_close_to_tell": 1}, "mean_difference": 0.0167, "mean_absolute_difference_as_percent_of_the_mean_size": 1.2, "mean_absolute_difference_in_changes_between_members_as_percent_of_their_mean_size": 3.4}, "PBEsol against r²SCAN+rVV10": {"on_each_member's_sign": {"agree": 3, "disagree": 0}, "on_each_pair's_order": {"agree": 2, "disagree": 0, "too_close_to_tell": 1}, "mean_difference": -0.37, "mean_absolute_difference_as_percent_of_the_mean_size": 14.7, "mean_absolute_difference_in_changes_between_members_as_percent_of_their_mean_size": 3.8}, "LDA against r²SCAN+rVV10": {"on_each_member's_sign": {"agree": 3, "disagree": 0}, "on_each_pair's_order": {"agree": 2, "disagree": 0, "too_close_to_tell": 1}, "mean_difference": -0.4, "mean_absolute_difference_as_percent_of_the_mean_size": 15.9, "mean_absolute_difference_in_changes_between_members_as_percent_of_their_mean_size": 3.4}, "HSE06 against r²SCAN+rVV10": {"on_each_member's_sign": {"agree": 3, "disagree": 0}, "on_each_pair's_order": {"agree": 2, "disagree": 0, "too_close_to_tell": 1}, "mean_difference": 0.817, "mean_absolute_difference_as_percent_of_the_mean_size": 32.4, "mean_absolute_difference_in_changes_between_members_as_percent_of_their_mean_size": 21.0}}}, {"quantity": "the barrier to uniform reversal by the tetragonal structure, in meV per formula unit", "methods_and_checks": ["DFT, from structures that the learned potential PET-MAD proposed. Each semilocal functional has its own relaxations, and any other method is a single point on those of r²SCAN+rVV10. A barrier is its top over the starting state, so it leaves out the larger climb from any lower structure on the way. Barriers have no measured values. The nearest checks against measurements follow, for r²SCAN+rVV10. The steepest slope of a uniform reversal's energy against its polarisation, on the route where it's least, against the coercive fields along c of (111) HfO2 films with Ce, Y or Zr: 7.7 times as large on 5 values (mark 50%). This missed our marks. Films switch by nuclei and moving walls."], "members": [{"member": "n = 0 (Zr16Hf15MgO63)", "r²SCAN+rVV10": 48.3, "r²SCAN": 48.8, "PBEsol": 45.9, "LDA": 42.2, "HSE06": 46.4}, {"member": "n = 1 (Zr16Hf15MgO62)", "r²SCAN+rVV10": 52.3, "r²SCAN": 51.4, "PBEsol": 49.9, "LDA": 47.6, "HSE06": 48.6}, {"member": "n = 2 (Zr16Hf15MgO61)", "r²SCAN+rVV10": 59.2, "r²SCAN": 56.6, "PBEsol": 57.7, "LDA": 56.1, "HSE06": 55.4}], "agreement": {"margin": 2.0, "all methods": {"on_each_member's_sign": {"agree": 3, "disagree": 0}, "on_each_pair's_order": {"agree": 3, "disagree": 0}}, "r²SCAN against r²SCAN+rVV10": {"on_each_member's_sign": {"agree": 3, "disagree": 0}, "on_each_pair's_order": {"agree": 3, "disagree": 0}, "mean_difference": -1.0, "mean_absolute_difference_as_percent_of_the_mean_size": 2.5, "mean_absolute_difference_in_changes_between_members_as_percent_of_their_mean_size": 28.4}, "PBEsol against r²SCAN+rVV10": {"on_each_member's_sign": {"agree": 3, "disagree": 0}, "on_each_pair's_order": {"agree": 3, "disagree": 0}, "mean_difference": -2.1, "mean_absolute_difference_as_percent_of_the_mean_size": 3.9, "mean_absolute_difference_in_changes_between_members_as_percent_of_their_mean_size": 8.3}, "LDA against r²SCAN+rVV10": {"on_each_member's_sign": {"agree": 3, "disagree": 0}, "on_each_pair's_order": {"agree": 3, "disagree": 0}, "mean_difference": -4.63, "mean_absolute_difference_as_percent_of_the_mean_size": 8.7, "mean_absolute_difference_in_changes_between_members_as_percent_of_their_mean_size": 27.5}, "HSE06 against r²SCAN+rVV10": {"on_each_member's_sign": {"agree": 3, "disagree": 0}, "on_each_pair's_order": {"agree": 3, "disagree": 0}, "mean_difference": -3.13, "mean_absolute_difference_as_percent_of_the_mean_size": 5.9, "mean_absolute_difference_in_changes_between_members_as_percent_of_their_mean_size": 17.4}}}, {"quantity": "the barrier to uniform reversal across the cation planes, in meV per formula unit", "methods_and_checks": ["DFT, from structures that the learned potential PET-MAD proposed. Each semilocal functional has its own relaxations, and any other method is a single point on those of r²SCAN+rVV10. A barrier is its top over the starting state, so it leaves out the larger climb from any lower structure on the way. Barriers have no measured values. The nearest checks against measurements follow, for r²SCAN+rVV10. The steepest slope of a uniform reversal's energy against its polarisation, on the route where it's least, against the coercive fields along c of (111) HfO2 films with Ce, Y or Zr: 7.7 times as large on 5 values (mark 50%). This missed our marks. Films switch by nuclei and moving walls."], "members": [{"member": "n = 0 (Zr16Hf15MgO63)", "r²SCAN+rVV10": 143.6, "r²SCAN": 154.7, "PBEsol": 146.1, "LDA": 143.8, "HSE06": 171.5}, {"member": "n = 1 (Zr16Hf15MgO62)", "r²SCAN+rVV10": 141.8, "r²SCAN": 153.6, "PBEsol": 142.7, "LDA": 139.3, "HSE06": 170.1}, {"member": "n = 2 (Zr16Hf15MgO61)", "r²SCAN+rVV10": 139.1, "r²SCAN": 152.3, "PBEsol": 138.3, "LDA": 132.0, "HSE06": 169.8}], "agreement": {"margin": 2.0, "all methods": {"on_each_member's_sign": {"agree": 3, "disagree": 0}, "on_each_pair's_order": {"agree": 0, "disagree": 0, "too_close_to_tell": 3}}, "r²SCAN against r²SCAN+rVV10": {"on_each_member's_sign": {"agree": 3, "disagree": 0}, "on_each_pair's_order": {"agree": 1, "disagree": 0, "too_close_to_tell": 2}, "mean_difference": 12.0, "mean_absolute_difference_as_percent_of_the_mean_size": 8.5, "mean_absolute_difference_in_changes_between_members_as_percent_of_their_mean_size": 46.7}, "PBEsol against r²SCAN+rVV10": {"on_each_member's_sign": {"agree": 3, "disagree": 0}, "on_each_pair's_order": {"agree": 2, "disagree": 0, "too_close_to_tell": 1}, "mean_difference": 0.867, "mean_absolute_difference_as_percent_of_the_mean_size": 1.0, "mean_absolute_difference_in_changes_between_members_as_percent_of_their_mean_size": 73.3}, "LDA against r²SCAN+rVV10": {"on_each_member's_sign": {"agree": 3, "disagree": 0}, "on_each_pair's_order": {"agree": 2, "disagree": 0, "too_close_to_tell": 1}, "mean_difference": -3.13, "mean_absolute_difference_as_percent_of_the_mean_size": 2.3, "mean_absolute_difference_in_changes_between_members_as_percent_of_their_mean_size": 162.2}, "HSE06 against r²SCAN+rVV10": {"on_each_member's_sign": {"agree": 3, "disagree": 0}, "on_each_pair's_order": {"agree": 0, "disagree": 0, "too_close_to_tell": 3}, "mean_difference": 29.0, "mean_absolute_difference_as_percent_of_the_mean_size": 20.5, "mean_absolute_difference_in_changes_between_members_as_percent_of_their_mean_size": 62.2}}}, {"quantity": "the polarisation that reverses by the tetragonal structure, in μC/cm²", "methods_and_checks": ["DFT, from structures that the learned potential PET-MAD proposed. Each semilocal functional has its own relaxations, and any other method is a single point on those of r²SCAN+rVV10. The nearest checks against measurements follow, for r²SCAN+rVV10. The polarisation by the tetragonal route, against spontaneous ones inferred from Y-doped HfO2 films: 12% off on 3 values (mark 20%). This met our marks. That polarisation, against √3 times the remanent one of (111) HfO2 films with Ce, Y or Zr: 2.1 times as large on 5 values (mark 20%); the changes are 46% off; 2 of 2 go the right way. This missed our marks. A remanent value counts only the part of a film that is polar and switches."], "members": [{"member": "n = 0 (Zr16Hf15MgO63)", "r²SCAN+rVV10": 49.6, "r²SCAN": 47.9, "PBEsol": 50.3, "LDA": 52.1}, {"member": "n = 1 (Zr16Hf15MgO62)", "r²SCAN+rVV10": 50.0, "r²SCAN": 48.3, "PBEsol": 50.7, "LDA": 52.6}, {"member": "n = 2 (Zr16Hf15MgO61)", "r²SCAN+rVV10": 49.9, "r²SCAN": 48.1, "PBEsol": 50.8, "LDA": 52.7}], "agreement": {"margin": 0.3, "all methods": {"on_each_member's_sign": {"agree": 3, "disagree": 0}, "on_each_pair's_order": {"agree": 1, "disagree": 0, "too_close_to_tell": 2}}, "r²SCAN against r²SCAN+rVV10": {"on_each_member's_sign": {"agree": 3, "disagree": 0}, "on_each_pair's_order": {"agree": 1, "disagree": 0, "too_close_to_tell": 2}, "mean_difference": -1.73, "mean_absolute_difference_as_percent_of_the_mean_size": 3.5, "mean_absolute_difference_in_changes_between_members_as_percent_of_their_mean_size": null}, "PBEsol against r²SCAN+rVV10": {"on_each_member's_sign": {"agree": 3, "disagree": 0}, "on_each_pair's_order": {"agree": 1, "disagree": 0, "too_close_to_tell": 2}, "mean_difference": 0.767, "mean_absolute_difference_as_percent_of_the_mean_size": 1.5, "mean_absolute_difference_in_changes_between_members_as_percent_of_their_mean_size": null}, "LDA against r²SCAN+rVV10": {"on_each_member's_sign": {"agree": 3, "disagree": 0}, "on_each_pair's_order": {"agree": 1, "disagree": 0, "too_close_to_tell": 2}, "mean_difference": 2.63, "mean_absolute_difference_as_percent_of_the_mean_size": 5.3, "mean_absolute_difference_in_changes_between_members_as_percent_of_their_mean_size": null}}}, {"quantity": "the polarisation that reverses across the cation planes, in μC/cm²", "methods_and_checks": ["DFT, from structures that the learned potential PET-MAD proposed. Each semilocal functional has its own relaxations, and any other method is a single point on those of r²SCAN+rVV10. The nearest checks against measurements follow, for r²SCAN+rVV10. The polarisation by the tetragonal route, against spontaneous ones inferred from Y-doped HfO2 films: 12% off on 3 values (mark 20%). This met our marks. That polarisation, against √3 times the remanent one of (111) HfO2 films with Ce, Y or Zr: 2.1 times as large on 5 values (mark 20%); the changes are 46% off; 2 of 2 go the right way. This missed our marks. A remanent value counts only the part of a film that is polar and switches."], "members": [{"member": "n = 0 (Zr16Hf15MgO63)", "r²SCAN+rVV10": 66.3, "r²SCAN": 67.5, "PBEsol": 66.0, "LDA": 66.0}, {"member": "n = 1 (Zr16Hf15MgO62)", "r²SCAN+rVV10": 66.5, "r²SCAN": 67.8, "PBEsol": 66.3, "LDA": 66.3}, {"member": "n = 2 (Zr16Hf15MgO61)", "r²SCAN+rVV10": 66.7, "r²SCAN": 67.9, "PBEsol": 66.3, "LDA": 66.3}], "agreement": {"margin": 0.3, "all methods": {"on_each_member's_sign": {"agree": 3, "disagree": 0}, "on_each_pair's_order": {"agree": 0, "disagree": 0, "too_close_to_tell": 3}}, "r²SCAN against r²SCAN+rVV10": {"on_each_member's_sign": {"agree": 3, "disagree": 0}, "on_each_pair's_order": {"agree": 1, "disagree": 0, "too_close_to_tell": 2}, "mean_difference": 1.23, "mean_absolute_difference_as_percent_of_the_mean_size": 1.9, "mean_absolute_difference_in_changes_between_members_as_percent_of_their_mean_size": null}, "PBEsol against r²SCAN+rVV10": {"on_each_member's_sign": {"agree": 3, "disagree": 0}, "on_each_pair's_order": {"agree": 0, "disagree": 0, "too_close_to_tell": 3}, "mean_difference": -0.3, "mean_absolute_difference_as_percent_of_the_mean_size": 0.5, "mean_absolute_difference_in_changes_between_members_as_percent_of_their_mean_size": null}, "LDA against r²SCAN+rVV10": {"on_each_member's_sign": {"agree": 3, "disagree": 0}, "on_each_pair's_order": {"agree": 0, "disagree": 0, "too_close_to_tell": 3}, "mean_difference": -0.3, "mean_absolute_difference_as_percent_of_the_mean_size": 0.5, "mean_absolute_difference_in_changes_between_members_as_percent_of_their_mean_size": null}}}]}